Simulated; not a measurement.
{"formula": "C5H4LiNO3S", "space_group": "P-1", "property": "Bader charges", "method": {"name": "r²SCAN+rVV10, with Bader's analysis of the density", "program": "our DFT code", "known_error": "In our tests on over 100 crystals, our DFT code's and VASP's mean charges of an element differed by 0.01 e in the median, and by about 0.3 e at most, in perchlorates, where our DFT code's match a calculation with all the electrons."}, "notes": ["Sites are numbered by element in the order of the structure's list, and are given only where an element's atoms differ by 0.05 e or more.", "A Bader charge is not an oxidation state: in a salt it's usually smaller, and in an alloy it also counts how the atoms share the space.", "Our own script averages the atoms' charges, and gives any maximum of the density on a bond between two like atoms of a non-metal or metalloid to those atoms.", "The remaining notes are on the crystal's structure and ground state.", "The gap in r²SCAN+rVV10 is typically 20 to 30% too narrow, by our tests."], "values": {"mean_charges_e": {"Li": 0.91, "C": 0.19, "O": -1.44, "N": -1.34, "H": 0.09, "S": 3.45}, "charges_of_unlike_sites_e": {"C1": 0.01, "C2": 0.56, "C3": -0.2, "C4": -0.18, "C5": -0.01, "C6": 0.54, "C7": -0.01, "C8": 0.0, "C9": 0.57, "C10": 0.58}, "mean_basin_volumes_Å3": {"Li": 3.1, "C": 10.4, "O": 18.3, "N": 16.2, "H": 6.3, "S": 5.0}}, "structure": {"cell": {"a": 7.587, "b": 8.715, "c": 10.212, "alpha": 80.5, "beta": 72.17, "gamma": 82.03}, "sites": [["Li", "2i", 0.0505, 0.1727, 0.1116], ["Li", "2i", 0.1229, 0.3202, 0.6238], ["C", "2i", 0.2705, 0.947, 0.4072], ["C", "2i", 0.2624, 0.4303, 0.905], ["C", "2i", 0.2994, 0.798, 0.4744], ["C", "2i", 0.3935, 0.7096, 0.1], ["C", "2i", 0.4072, 0.5644, 0.1785], ["C", "2i", 0.399, 0.0525, 0.6812], ["C", "2i", 0.425, 0.0236, 0.3294], ["C", "2i", 0.4163, 0.5066, 0.825], ["C", "2i", 0.445, 0.2233, 0.9787], ["C", "2i", 0.4802, 0.7307, 0.4596], ["O", "2i", 0.0376, 0.7123, 0.196], ["O", "2i", 0.0398, 0.2631, 0.483], ["O", "2i", 0.0631, 0.7467, 0.7169], ["O", "2i", 0.1655, 0.8151, 0.9544], ["O", "2i", 0.1827, 0.5302, 0.5818], ["O", "2i", 0.171, 0.9632, 0.1346], ["N", "2i", 0.2749, 0.2912, 0.9819], ["N", "2i", 0.3714, 0.1971, 0.6175], ["H", "2i", 0.1321, 1.0021, 0.4138], ["H", "2i", 0.1237, 0.4821, 0.9059], ["H", "2i", 0.2827, 0.5099, 0.2402], ["H", "2i", 0.2756, -0.0032, 0.7435], ["H", "2i", 0.4081, 0.1409, 0.277], ["H", "2i", 0.3951, 0.6201, 0.7675], ["H", "2i", 0.4512, 0.1108, 0.0419], ["H", "2i", 0.5072, 0.6142, 0.5102], ["S", "2i", 0.1107, 0.6942, 0.5808], ["S", "2i", 0.1737, 0.8084, 0.0965]], "relaxed_in": "r²SCAN+rVV10", "starting_structure": "a measured one from the Crystallography Open Database"}, "ground_state": {"method": "r²SCAN+rVV10", "program": "our DFT code", "energy_above_hull_meV_per_atom": 225, "magnetic_order": "none"}, "run_times": {"this_property": ["Our DFT code, r²SCAN+rVV10 single point with Bader charges (60 atoms, 75 k-points): 35 s on 16 vCPUs (AMD EPYC)."]}}